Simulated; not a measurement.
{"formula": "C18H12N2S2", "space_group": "C2", "property": "spin–orbit splittings at the band edges", "method": {"name": "r²SCAN with spin–orbit coupling", "program": "dft", "known_error": "In our tests on 11 semiconductors with no atom heavier than tellurium, r²SCAN's split-off energies were typically 5% under the measured ones (in Carrier and Wei, arXiv:cond-mat/0403409), while its gaps are usually too narrow, and its spin splittings have had only one test against measurement (Sakano et al., arXiv:1205.3005)."}, "notes": ["The bands, and so the gap, were made self-consistent with spin–orbit coupling, with no atom moved.", "Coordinates of k are in the reciprocal axes of the conventional cell.", "The remaining notes are on the crystal's structure and ground state.", "In a crystal of molecules, the gap in r²SCAN+rVV10 was typically 35 to 45% narrower than by G₀W₀ in our tests."], "values": {"r²SCAN_gap_without_the_coupling_eV": 3.26, "r²SCAN_gap_with_the_coupling_eV": 3.26, "valence_top_at": "Γ", "conduction_bottom_at": "near k = (0.04, 0.46, −0.5)", "valence_spin_splitting_meV": 0, "valence_spin_splitting_coefficient_α_eV_Å": "under 0.05", "conduction_spin_splitting_meV": 0}, "structure": {"cell": {"a": 17.733, "b": 5.827, "c": 7.79, "beta": 115.17}, "sites": [["C", "4c", 0.0396, -0.0042, 0.4931], ["C", "4c", 0.0913, 0.2849, 0.8667], ["C", "4c", 0.1067, 0.4528, 0.0042], ["C", "4c", 0.1097, 0.1313, 0.5859], ["C", "4c", 0.1228, 0.3075, 0.7305], ["C", "4c", 0.1535, 0.6461, 0.008], ["C", "4c", 0.1716, 0.5, 0.7386], ["C", "4c", 0.1713, 0.0714, 0.5223], ["C", "4c", 0.1865, 0.6677, 0.8757], ["H", "4c", 0.0564, 0.133, 0.8682], ["H", "4c", 0.0823, 0.431, 0.1096], ["H", "4c", 0.1651, 0.7774, 0.1148], ["H", "4c", 0.1979, 0.5184, 0.6367], ["H", "4c", 0.2245, 0.8153, 0.8804], ["H", "4c", 0.2323, 0.1517, 0.5732], ["N", "4c", 0.1528, 0.9056, 0.3957], ["S", "4c", 0.0582, 0.8117, 0.3438]], "relaxed_in": "r²SCAN+rVV10", "starting_structure": "a measured one from the Crystallography Open Database"}, "ground_state": {"method": "r²SCAN+rVV10", "program": "dft", "energy_above_hull_meV_per_atom": 232, "magnetic_order": "none"}, "notes_on_the_results": {"notes": ["Without the coupling, neither edge is a threefold level that lies clear of the other bands, so no split-off energy is given.", "Spins at the valence edge: the band's two branches lie within 1 meV of each other. Near Γ they have no splitting that is linear in k, or one with a coefficient under 0.05 eV Å.", "Spins at the conduction edge: the band's two branches lie within 1 meV of each other. The edge lies 0.185 Å⁻¹ from the zone-boundary point k = (0.5, 0.5, −0.5), where time reversal makes them meet, and 3.8 meV lower than the band there. That is more than the splitting, so the edge has been moved by something else, and no linear coefficient describes it."]}, "run_times": {"this_property": ["r²SCAN single point (34 atoms, 24 k-points): 13 s on 4 vCPUs (AMD EPYC).", "r²SCAN single point (34 atoms, 120 k-points): 13 s on 16 vCPUs (AMD EPYC).", "r²SCAN single point with band energies, 2 runs (34 atoms, 24 k-points): 10 s (bands at 79 k-points) and 11 s (bands at 28 k-points) on 16 vCPUs (AMD EPYC).", "r²SCAN+SOC single point with band energies (34 atoms, 24 k-points, with a search for the band edges over many further k-points): 52 s on 16 vCPUs (AMD EPYC).", "Together these used 24 vCPU-minutes."]}}